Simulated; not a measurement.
{"formula": "La2Ag2Al3", "space_group": "Cmcm", "property": "Bader charges", "method": {"name": "r²SCAN, with Bader's analysis of the density", "program": "our DFT code", "known_error": "In our tests on over 100 crystals, our DFT code's and VASP's mean charges of an element differed by 0.01 e in the median, and by about 0.3 e at most, in perchlorates, where our DFT code's match a calculation with all the electrons."}, "notes": ["Sites are numbered by element in the order of the structure's list, and are given only where an element's atoms differ by 0.05 e or more.", "A Bader charge is not an oxidation state: in a salt it's usually smaller, and in an alloy it also counts how the atoms share the space.", "Our own script averages the atoms' charges, and gives any maximum of the density on a bond between two like atoms of a non-metal or metalloid to those atoms.", "Electrons between the atoms, as in an electride, count as an atom's unless the density has a maximum there."], "caution": "The crystal's structure or ground state is in some doubt; see the notes after the results.", "values": {"mean_charges_e": {"La": 1.36, "Ag": -1.0, "Al": -0.24}, "charges_of_unlike_sites_e": {"Al1": 0.4, "Al2": -0.56}, "mean_basin_volumes_Å3": {"La": 24.4, "Ag": 25.4, "Al": 21.9}}, "structure": {"cell": {"a": 4.555, "b": 19.44, "c": 7.475}, "sites": [["La", "4c", 0, 0.0568, 0.25], ["La", "4c", 0, 0.8418, 0.25], ["Ag", "8f", 0, 0.311, 0.5566], ["Al", "4c", 0, 0.2247, 0.25], ["Al", "8f", 0, 0.4414, 0.0767]], "relaxed_in": "r²SCAN", "starting_structure": "a calculated one from the Alexandria database"}, "ground_state": {"method": "r²SCAN", "program": "our DFT code", "energy_above_hull_meV_per_atom": 81, "magnetic_order": "ferromagnetic", "kind_of_order_is_decided_in_this_method": false}, "notes_on_the_results": {"notes": ["The remaining notes are on the crystal's structure and ground state.", "The magnetic order is undecided, since the lowest states are too close to rank with confidence. DFT often gives a metal weak moments that the real one lacks, so this one's may not be real."]}, "run_times": {"this_property": ["Our DFT code, r²SCAN single point with Bader charges (14 atoms, 360 k-points, spin-polarised): 45 s on 16 vCPUs (AMD EPYC)."]}}